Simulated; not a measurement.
{"formula": "C10H16N2O8", "space_group": "P-1", "property": "refractive index and optical absorption", "method": {"name": "r²SCAN+rVV10 by independent particles, moved to HSE06's gap, without excitons, local fields, phonons or spin–orbit coupling", "program": "dft", "known_error": "In our tests on three crystals of molecules or rare-gas atoms the refractive index was 6 to 9% too high, partly because their relaxed cells are denser than the measured ones."}, "notes": ["Local fields, which are strong in a molecule or a molecular ion, would lower the index most along its bonds, and can halve the birefringence, though they hardly changed a carbonate's.", "The onsets rest on HSE06's gap, which is too narrow in such crystals, and leave out excitons, which lower a real edge and so take back much of that error, or reverse it. In our two tests, that gap lay 0.3 and 0.4 eV above the measured edge of absorption.", "Coordinates of k are in the reciprocal axes of the conventional cell.", "The remaining notes are on the crystal's structure and ground state.", "In a crystal of molecules, the gap in r²SCAN+rVV10 was typically 35 to 45% narrower than by G₀W₀ in our tests."], "values": {"refractive_index_at_long_wavelengths": 1.67, "electronic_permittivity": 2.78, "refractive_index_at_589_nm": 1.7, "refractive_index_at_589_nm_by_polarisation": {"at 7° from b": 1.5, "at 11° from a": 1.65, "nearly perpendicular to the ab plane": 1.92}, "birefringence_at_long_wavelengths": 0.374, "birefringence_at_589_nm": 0.419, "abbe_number": 30, "onset_of_direct_absorption_at_1_per_μm_eV": 4.61, "onset_above_band_gap_eV": 0.18, "onset_of_direct_absorption_at_10_per_μm_eV": 5.01, "direct_absorption_at_589_nm_per_μm": 0, "efficiency_of_an_ideal_solar_cell_0.5_μm_thick_by_direct_absorption_percent": 0.0}, "structure": {"cell": {"a": 5.734, "b": 6.216, "c": 8.76, "alpha": 91.97, "beta": 96.36, "gamma": 105.37}, "sites": [["C", "2i", 0.0323, 0.2576, 0.3248], ["C", "2i", 0.1521, 0.2966, 0.7012], ["C", "2i", 0.2585, 0.2609, 0.4256], ["C", "2i", 0.3082, 0.2754, 0.5793], ["C", "2i", 0.4184, 0.9796, 0.0634], ["H", "2i", 0.1414, 0.7658, 0.4953], ["H", "2i", 0.196, 0.7105, 0.1557], ["H", "2i", 0.2018, 0.6731, 0.9651], ["H", "2i", 0.2725, 0.0618, 0.0447], ["H", "2i", 0.4067, 0.2573, 0.3594], ["H", "2i", 0.4432, 0.6574, 0.0935], ["H", "2i", 0.4942, 0.2821, 0.6249], ["H", "2i", 0.4758, 0.9593, 0.8249], ["O", "2i", 0.0395, 0.2712, 0.1858], ["O", "2i", 0.0792, 0.7488, 0.3343], ["O", "2i", 0.1719, 0.7618, 0.6156], ["O", "2i", 0.2549, 0.3575, 0.8346], ["N", "2i", 0.3067, 0.7362, 0.0682]], "relaxed_in": "r²SCAN+rVV10", "starting_structure": "a measured one from the Crystallography Open Database"}, "ground_state": {"method": "r²SCAN+rVV10", "program": "dft", "energy_above_hull_meV_per_atom": 161, "magnetic_order": "none"}, "notes_on_the_results": {"notes": ["Every transition is moved up by 1.13 eV, which makes the least direct gap 4.44 eV, as in HSE06. That is also its band gap, to within 0.02 eV.", "The transition across r²SCAN+rVV10's least direct gap, at the zone-boundary point k = (0.5, 0, −0.5), is forbidden or nearly so: its Kane energy 2|p|²/m is under 0.01 eV. The first transition at that point whose mean Kane energy is 1 eV or more lies 0.75 eV higher.", "Some polarisation reaches 1 per μm at 4.57 eV, and at 5.05 eV all of them do, a spread of 0.49 eV. The first polarisation lies at 25° from c and the last at 11° from b, 73° apart.", "Up to 11 eV, the mean ε₂, smoothed by 0.1 eV, has peaks of 3.7 at 5.4 eV, 0.90 at 6.4 eV and 2.1 at 8.8 eV.", "The remaining notes are on the crystal's structure and ground state.", "Its volume ends 5% smaller than in the measured structure from which it began. The calculation leaves out thermal and zero-point expansion."]}, "run_times": {"this_property": ["HSE06 single point with band energies (36 atoms, 18 k-points, bands at 7 k-points): 15 s on 16 vCPUs (AMD EPYC).", "r²SCAN+rVV10 single point with independent-particle optics (36 atoms, 64 k-points, 136 bands, k·p interpolation between the k-points): 26 s on 16 vCPUs (AMD EPYC).", "r²SCAN+rVV10 single point with independent-particle optics (36 atoms, 64 k-points, 1 k-point for the optics, 49 empty bands): 17 s on 16 vCPUs (AMD EPYC).", "Together these used 15 vCPU-minutes."]}}